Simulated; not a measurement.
{"formula": "Rb2Sb2Se3S", "space_group": "P1", "property": "point defect", "of": {"defect": "Se vacancy", "site": ["Se", "1a", 0.9313, 0.4637, 0.9297]}, "method": {"name": "r²SCAN+rVV10 supercell at one k-point, searched from several starting structures in PBEsol, corrected for its size, and set against HSE06's band edges", "program": "VASP 6.6.1, with our DFT code for the band edges and the permittivity, and pydefect 0.10.1 for the correction", "known_error": "Seven anion vacancies' levels were 0.6 eV from measured ones on average; formation energies were 0.5 eV off for Schottky and Frenkel pairs, nearly all in halides, and a like calculation of neutral oxygen vacancies was 0.8 eV off."}, "notes": ["The remaining notes are on the crystal's structure and ground state.", "The gap in r²SCAN+rVV10 is typically 20 to 30% too narrow, by our tests."], "caution": "Some of these results are doubtful; see the notes after them.", "structure": {"cell": {"a": 6.63, "b": 6.794, "c": 7.117, "alpha": 113.72, "beta": 106.92, "gamma": 93.58}, "sites": [["Rb", "1a", 0, 0, 0], ["Rb", "1a", 0.3137, 0.7146, 0.4805], ["Sb", "1a", 0.5668, 0.44, 0.9929], ["Sb", "1a", 0.7319, 0.2567, 0.4662], ["Se", "1a", 0.3674, 0.2346, 0.5242], ["Se", "1a", 0.8017, 0.6285, 0.4579], ["Se", "1a", 0.9313, 0.4637, 0.9297], ["S", "1a", 0.5105, 0.0928, 0.0101]], "relaxed_in": "r²SCAN+rVV10", "starting_structure": "a calculated one from the Open Quantum Materials Database"}, "values": {"host_band_gap_eV": 2.14, "stable_charges": [2, 1, 0], "further_charges_may_be_stable": true, "transition_levels": [{"charges": "+2/+1", "above_valence_band_eV": 0.58, "below_conduction_band_eV": 1.56}, {"charges": "+1/0", "above_valence_band_eV": 0.77, "below_conduction_band_eV": 1.37}], "formation_energy_with_fermi_level_at_valence_band_top_eV": {"+2": -0.42, "+1": 0.17, "0": 0.94}, "formation_energy_with_fermi_level_in_mid_gap_eV": 0.94, "growth_for_these_energies": {"favours_the_defect": "most", "chemical_potentials_from_elements_at_0_K_eV": {"Se": -0.65}, "in_equilibrium_with": ["the phases into which the crystal would decompose, in its place", "elemental Sb", "solid RbSbSe₂ from the Materials Project", "solid Rb₃SbSe₃ from the Materials Project"]}, "opposite_growth": {"chemical_potentials_from_elements_at_0_K_eV": {"Se": -0.07}, "in_equilibrium_with": ["the phases into which the crystal would decompose, in its place", "solid RbSbS₂ from the Materials Project", "solid RbSbSe₂ from the Materials Project", "solid Rb₃SbS₄ from the Materials Project", "solid RbSb₂Se₄ from the Materials Project"], "adds_to_formation_energy_eV": 0.57}, "unpaired_electrons": {"+2": 0, "+1": 1, "0": 0}, "capture_of_a_carrier": {"charge_before": 1, "captures": "electron", "zero_phonon_line_eV": 1.37, "relaxation_energy_eV": 0.69, "mean_phonon_energy_meV": 16, "huang_rhys_factor": 44.5, "classical_barrier_to_nonradiative_capture_eV": 0.17, "emission_peak_if_radiative_eV": 0.68, "emission_width_at_300_K_eV": 0.45}}, "ground_state": {"method": "r²SCAN+rVV10", "program": "our DFT code", "energy_above_hull_meV_per_atom": 21, "magnetic_order": "none"}, "notes_on_the_results": {"notes": ["Charges from +2 to 0 were calculated, in a supercell of 48 atoms whose images lie 12.6 Å apart. There, at one mean-value k-point, away from Γ, VASP relaxed nine defect structures with PBEsol, and then, with r²SCAN+rVV10, the best at each charge that the defect held. A relaxation stops, often at its first step in the second functional, once it is predicted to gain under 4 meV more in the first or 8 meV in the second, and that gain is counted. One that runs out of steps may have up to 50 meV left. The size correction (after Kumagai and Oba) uses a static permittivity of 5 to 32 by axis. Of two sites it is on the one that is lowest at a charge of +2, by 0.14 eV in PBEsol. Its other charges were started only there, and on another site its levels may differ.", "Aligned by the mean electrostatic potential, HSE06's valence-band top lies 0.22 eV below r²SCAN+rVV10's, and its conduction-band bottom 0.28 eV above r²SCAN+rVV10's, whose gap is 1.64 eV with the supercell's settings. These values leave out spin–orbit coupling, which narrows the ground state's gap by 0.05 eV. Unless it is said below, a deep level stays put while those edges move, so its depth changes by that edge's shift.", "At a charge of +2, its 2 nearest Sb (at first 2.59 to 2.85 Å away) move by 0.2 to 0.8 Å outwards. At a charge of +1, with one unpaired electron and 57% of the atoms' spin on one Sb, its 2 nearest Sb (at first 2.59 to 2.85 Å away) move by up to 0.3 Å outwards and 0.1 Å inwards. At a charge of 0, its 2 nearest Sb (at first 2.59 to 2.85 Å away) move by up to 0.4 Å inwards.", "These energies put the crystal 21 meV per atom above its competing phases of other formulas, which is within the functional's error, so it is taken as level with them, which narrows the chemical potentials' range or fixes them.", "At a charge of +1 the defect can capture an electron from the conduction-band bottom, which frees 1.37 eV. The atoms then move, by 11.9 amu^½ Å in mass-weighted distance, and give 0.69 eV to phonons, so the emission peaks at 0.68 eV. Of that relaxation, 0.16 eV is the correction for the cell's size, mostly for the ions' polarisation beyond it. The motion and its forces are only those within the cell. By the forces that set off that motion, the phonons' mean energy is 16 meV, and so the Huang–Rhys factor is 45. That makes the band 0.24 eV wide at half its height in the cold, and 0.45 eV at 300 K. The two states' parabolas cross 0.17 eV up, which is the classical barrier to capture without light. Any error in HSE06's gap passes into these energies. Stiff modes rule the phonons' mean energy, so the Huang–Rhys factor is a lower bound. In our tests in GaN, this method's emission peaks were 0.15 to 0.9 eV too low.", "It didn't settle on every site, so a lower one may have been missed. No run was made at a negative charge, since the search stops where PBEsol shows no level of the defect's own for more electrons, so such a state isn't ruled out.", "With the Fermi level less than 0.21 eV above the valence-band top its energy is below zero, so it would form until it had pushed the Fermi level back.", "The charge +1 is stable by only 0.09 eV, which is within this method's error, so it may not be stable at all."]}, "run_times": {"this_property": ["Our DFT code, r²SCAN single point (8 atoms, 36 k-points): 9 s on 4 vCPUs (Intel Xeon).", "Our DFT code, r²SCAN single point (8 atoms, 150 k-points): 10 s on 16 vCPUs (Intel Xeon).", "Our DFT code, r²SCAN single point with band energies (8 atoms, 36 k-points, bands at 155 k-points): 17 s on 16 vCPUs (Intel Xeon).", "Our DFT code, r²SCAN single point with band energies, 4 runs (8 atoms): from 15 s (36 k-points, bands at 15 k-points) to 26 s (36 k-points, bands at 80 k-points) on 4 vCPUs (Intel Xeon), summing to 81 s.", "Our DFT code, HSE06 single point with band energies (8 atoms, 48 k-points, bands at 3 k-points): 3.4 min on 16 vCPUs (Intel Xeon).", "Our DFT code, r²SCAN DFPT Γ-point phonons, permittivity and Born charges with their ground state (8 atoms, 4×4×4 k-mesh, further k-points of its own for the field's response): 54 s on 16 vCPUs (AMD EPYC).", "pydefect, finite-size charge corrections, 9 runs: 2 to 3 s each on 4 vCPUs (AMD EPYC), summing to 20 s.", "Its runs, timed or not, include those on the perfect crystal, and any on an element, but not those behind its hull of competing phases."]}}